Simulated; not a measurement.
{"formula": "TiMoP2", "space_group": "Imm2", "property": "relaxed structure and formation energy", "method": {"name": "r²SCAN", "program": "dft", "known_error": "On compounds other than oxides and halides in our tests, it missed measured formation enthalpies by 0.06 eV per atom and volumes by 1.6% on average. Its competing phases and elements may have used any of our builds. Put on one zero, their energies agreed within 0.13 meV per atom in nine of ten, but about one magnetic run in fifty ended in another state."}, "notes": ["A learned potential took the relaxation's first steps, and DFT finished it. No distortion of lower symmetry was looked for, except any that an order of spins or orbitals brings, so the crystal may be unstable against one.", "The hull is built from a list of measured and predicted phases of these elements, in the same method. Most of those were relaxed by a learned potential and then loosely by DFT, which in a few left the potential's cell as it was.", "In our tests the cohesive energies of 22 transition metals missed by 0.4 eV per atom on average, and a compound carries its elements' errors in proportion.", "The states at the Fermi level are averaged over about 0.1 eV.", "A label such as P1 counts that element's sites, in the structure's order.", "The formation energy is relative to ω-Ti (lower in r²SCAN than its usual form), bcc Mo and black P (measured enthalpies usually start from red P or else from white P, which lies higher)."], "caution": "Some of these results are doubtful; see the notes after them.", "structure": {"cell": {"a": 3.2, "b": 3.302, "c": 11.151}, "sites": [["Ti", "2a", 0, 0, 0], ["Mo", "2b", 0, 0.5, 0.246], ["P", "2a", 0, 0, 0.5807], ["P", "2b", 0, 0.5, 0.8323]], "relaxed_in": "r²SCAN", "before_relaxation": {"source": "a guess, made by putting other elements into another crystal's structure, and relaxing or resizing it with learned potentials", "space_group": "Imm2", "cell": {"a": 3.202, "b": 3.282, "c": 11.134}, "sites": [["Ti", "2a", 0, 0, 0], ["Mo", "2b", 0, 0.5, 0.2475], ["P", "2a", 0, 0, 0.5809], ["P", "2b", 0, 0.5, 0.8319]]}}, "values": {"formation_energy_eV_per_atom": -0.981, "energy_above_hull_meV_per_atom": 31, "cohesive_energy_eV_per_atom": 5.25, "band_gap_eV": 0.0, "states_at_fermi_level_per_eV_per_atom": 0.12, "unenhanced_sommerfeld_coefficient_mJ_per_K2_per_mol_of_atoms": 0.27, "density_g_per_cm3": 5.8, "volume_Å3_per_atom": 14.73, "magnetic_order": "none", "dimensions_of_bonding": 3, "is_polar": true, "nearest_neighbours_Å": {"Mo–P": 2.44, "Ti–P": 2.47}, "neighbours": {"Ti": "6 P (4 at 2.47 and 2 at 2.49 Å), 4 Ti (2 at 3.20 and 2 at 3.30 Å) and 4 Mo (2 at 3.20 and 2 at 3.25 Å) [TiP₆ trigonal prism]", "Mo": "6 P (2 at 2.44 and 4 at 2.49 Å), 4 Mo (2 at 3.20 and 2 at 3.30 Å) and 4 Ti (2 at 3.20 and 2 at 3.25 Å) [MoP₆ trigonal prism]", "P1": "2 Mo at 2.44 Å and 4 Ti at 2.47 Å", "P2": "4 Mo at 2.49 Å and 2 Ti at 2.49 Å"}, "lowest_mixture_of_other_formulas": [{"formula": "MoP", "space_group": "P-6m2", "share_of_atoms": 0.5, "formation_energy_eV_per_atom": -0.709, "structure_is_from": "the Materials Project"}, {"formula": "TiP", "space_group": "P6_3/mmc", "share_of_atoms": 0.5, "formation_energy_eV_per_atom": -1.314, "structure_is_from": "the Materials Project"}], "energy_above_that_mixture_meV_per_atom": 31}, "notes_on_the_results": {"notes": ["Through its 6 P, Ti shares faces with 2 Ti, edges with 2 Ti and 4 Mo, and corners with 4 Ti (Ti–P–Ti 137°) and 8 Mo. Through its 6 P, Mo shares faces with 2 Mo, edges with 4 Ti and 2 Mo, and corners with 8 Ti and 4 Mo (Mo–P–Mo 135°).", "Learned potentials relaxed some other structures of this formula and put them higher, and DFT didn't calculate them, so one may still be lower. The nearest is in space group P-3m1, and is estimated to lie about 50 meV per atom higher.", "The relaxed crystal is itself among the listed phases, one built by analogy with a form of TiWP₂.", "No lower state came from starting with parallel spins.", "It has no gap, as the valence and conduction bands overlap, by at least 0.31 eV."]}, "run_times": {"relaxation_and_ground_state": ["The learned potential PET-MAD, first guess at the structure, which DFT may not use (4 atoms): 9 s on 4 vCPUs (AMD EPYC).", "r²SCAN single point, 4 runs (4 atoms): from 6 s (147 k-points, spin-polarised) to 11 s (576 k-points, spin-polarised, light settings) on 4 vCPUs (AMD EPYC), summing to 33 s.", "r²SCAN relaxation (4 atoms, 720 k-points, 6 steps): 19 s on 4 vCPUs (AMD EPYC).", "r²SCAN relaxation (4 atoms, 3,840 k-points, 5 steps): 20 s on 16 vCPUs (AMD EPYC).", "r²SCAN single point with band energies, 3 runs (4 atoms, 768 k-points): from 7 s (bands at 43 k-points) to 28 s (bands at 503 k-points) on 4 vCPUs (AMD EPYC), summing to 43 s.", "r²SCAN single point with band energies (4 atoms, 768 k-points, bands at 1,974 k-points): 12 s on 16 vCPUs (AMD EPYC).", "Together these used 15 vCPU-minutes."]}}